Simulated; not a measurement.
{"formula": "Sc2Ni17", "space_group": "R-3m", "property": "electric field gradients and quadrupole couplings", "method": {"name": "r²SCAN", "program": "our DFT code", "known_error": "In our tests on 74 crystals, none a known magnet or with a U, 83 quadrupole couplings lay typically 10% from the measured ones, but small ones can be far off, and in four salts with nearly degenerate d orbitals Fe's Mössbauer splittings were mostly 1.6 to 3 times too large."}, "notes": ["The gradients are for atoms at rest. Vzz is the tensor's principal value of largest size. A coupling is the size of eQVzz/h, for the isotope's tabulated quadrupole moment Q (Stone, IAEA, INDC(NDS)-0833, 2021). A site's number counts its element's sites in the structure's order.", "The gradient at Ni1, Ni2, Ni3 and Ni4 is less sure than the known error says. In our repeats of gradients over 0.3 × 10²¹ V/m² that passed our other checks, our DFT code's and VASP's sizes differed by over a quarter at 17 of 48 sites of Ni and 12 of 44 of Ir, against 4% of all others.", "The gradients are those of the magnetic state, whose order, uneven filling of the orbitals or slight distortion can give a site a gradient or an asymmetry that the structure's symmetry forbids. Where it makes a site's atoms differ, the largest is given. An NQR line leaves out the hyperfine field of that order, which would split it.", "The remaining notes are on the crystal's structure and ground state.", "r²SCAN can give a metal moments that are too large, or that the real one lacks, and can choose the wrong order."], "caution": "Some of these results are doubtful; see the notes after them.", "values": {"sites": {"Sc": {"Vzz_1e21_V_per_m2": 1.47, "asymmetry": 0.0, "Vzz_axis": "along c (towards a neighbouring Ni)", "isotope": "45Sc", "quadrupole_coupling_size_MHz": 7.8, "highest_NQR_line_MHz": 1.67}, "Ni1": {"Vzz_1e21_V_per_m2": 0.24, "asymmetry": 0.0, "isotope": "61Ni", "quadrupole_coupling_size_MHz": 0.956, "highest_NQR_line_MHz": 0.478}, "Ni2": {"Vzz_1e21_V_per_m2": -0.68, "asymmetry": 0.75, "isotope": "61Ni", "quadrupole_coupling_size_MHz": 2.65, "highest_NQR_line_MHz": 1.44}, "Ni3": {"Vzz_1e21_V_per_m2": -1.05, "asymmetry": 0.36, "isotope": "61Ni", "quadrupole_coupling_size_MHz": 4.12, "highest_NQR_line_MHz": 2.11}, "Ni4": {"Vzz_1e21_V_per_m2": 1.28, "asymmetry": 0.87, "isotope": "61Ni", "quadrupole_coupling_size_MHz": 5.0, "highest_NQR_line_MHz": 2.8}}}, "structure": {"cell": {"a": 8.09, "c": 11.844}, "sites": [["Sc", "6c", 0, 0, 0.3384], ["Ni", "6c", 0, 0, 0.0997], ["Ni", "9d", 0.5, 0, 0.5], ["Ni", "18f", 0.2989, 0, 0], ["Ni", "18h", 0.1652, 0.8348, 0.487]], "relaxed_in": "r²SCAN", "starting_structure": "a calculated one from the Alexandria database"}, "ground_state": {"method": "r²SCAN", "program": "our DFT code", "energy_above_hull_meV_per_atom": 35, "magnetic_order": "ferromagnetic"}, "notes_on_the_results": {"notes": ["At Ni1, Ni2, Ni3 and Ni4, a coarser mesh of k-points may change the gradient by up to a quarter, or by 0.04 × 10²¹ V/m² where it is small.", "Where the asymmetry is near 1, Vzz's sign and axis say little.", "The remaining notes are on the crystal's structure and ground state.", "Another structure of this formula, one built by analogy with a form of Lu₂Ni₁₇, in space group P6_3/mmc, lies 6 meV per atom below the crystal."]}, "run_times": {"this_property": ["Our DFT code, r²SCAN single point with electric field gradients, 2 runs (19 atoms, spin-polarised): 98 s (500 k-points) and 2.0 min (832 k-points) on 16 vCPUs (Intel Xeon)."]}}